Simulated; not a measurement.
{"formula": "Au2Sn2Sb", "space_group": "Cc", "property": "relaxed structure and formation energy", "method": {"name": "r²SCAN+rVV10", "program": "our DFT code"}, "notes": ["A learned potential took the relaxation's first steps, and DFT finished it. No distortion of lower symmetry was looked for, except any that an order of spins or orbitals brings, so the crystal may be unstable against one.", "The values with spin–orbit coupling rest on a further run, with no atom moved. All the others leave it out. In our tests on six compounds, our DFT code and VASP differed by 0.01 eV per atom on average in the coupling's effect on the formation energy.", "The hull is built from a list of measured and predicted phases of these elements, in the same method. Most of those were relaxed by a learned potential and then loosely by DFT, which in a few left the potential's cell as it was.", "In our tests the cohesive energies of 22 transition metals missed by 0.4 eV per atom on average, and a compound carries its elements' errors in proportion.", "The states at the Fermi level are averaged over about 0.1 eV.", "A label such as Au1 counts that element's sites, in the structure's order.", "The formation energy is relative to fcc Au, grey Sn and rhombohedral Sb.", "Our list of phases has no other structure of this formula, so none was compared."], "values": {"formation_energy_eV_per_atom": -0.031, "energy_above_hull_meV_per_atom": 94, "cohesive_energy_eV_per_atom": 3.5, "band_gap_eV": 0.0, "states_at_fermi_level_per_eV_per_atom": 0.39, "unenhanced_sommerfeld_coefficient_mJ_per_K2_per_mol_of_atoms": 0.91, "density_g_per_cm3": 10.13, "volume_Å3_per_atom": 24.7, "magnetic_order": "none", "formation_energy_with_spin_orbit_eV_per_atom": -0.044, "band_gap_with_spin_orbit_eV": 0.0, "states_at_fermi_level_with_spin_orbit_per_eV_per_atom": 0.38, "dimensions_of_bonding": 3, "is_polar": true, "nearest_neighbours_Å": {"Au–Sn": 2.69, "Au–Sb": 2.76}, "neighbours": {"Au1": "4 Sn at 2.69 to 2.88 Å, 2 Sb at 2.76 and 2.83 Å and 1 Au at 3.02 Å", "Au2": "4 Sn at 2.69 to 2.86 Å, 2 Sb at 2.76 and 2.89 Å and 1 Au at 3.02 Å", "Sn1": "4 Au at 2.69 to 2.88 Å, 1 Sb at 3.29 Å and 1 Sn at 3.50 Å", "Sn2": "4 Au at 2.69 to 2.85 Å and 1 Sn at 3.50 Å", "Sb": "4 Au (2 at 2.76, 1 at 2.83 and 1 at 2.89 Å) and 1 Sn at 3.29 Å"}, "shortest_distances_of_other_pairs_Å": {"Sb–Sb": 3.59}, "lowest_mixture_of_other_formulas": [{"formula": "AuSnSb", "space_group": "Pbca", "share_of_atoms": 0.6, "formation_energy_eV_per_atom": -0.118, "structure_is_by_analogy": true}, {"formula": "AuSn", "space_group": "P6_3/mmc", "share_of_atoms": 0.4, "formation_energy_eV_per_atom": -0.135, "structure_is_from": "the Materials Project"}], "energy_above_that_mixture_meV_per_atom": 94}, "structure": {"cell": {"a": 11.238, "b": 7.472, "c": 6.881, "beta": 121.25}, "sites": [["Au", "4a", 0, 0.2417, 0], ["Au", "4a", 0.1757, 0.2542, 0.7851], ["Sn", "4a", 0.0796, 0.4255, 0.3864], ["Sn", "4a", 0.4174, 0.4241, 0.0745], ["Sb", "4a", 0.2623, 0.0688, 0.2065]], "relaxed_in": "r²SCAN+rVV10", "before_relaxation": {"source": "a calculated one from the Alexandria database", "space_group": "Cc", "cell": {"a": 11.37, "b": 7.636, "c": 6.982, "beta": 121.3}, "sites": [["Au", "4a", 0, 0.2426, 0], ["Au", "4a", 0.1774, 0.2524, 0.7844], ["Sn", "4a", 0.0811, 0.4265, 0.3869], ["Sn", "4a", 0.4185, 0.4248, 0.0744], ["Sb", "4a", 0.2622, 0.0697, 0.2059]]}}, "notes_on_the_results": {"notes": ["No lower state came from starting with parallel spins."], "on_the_method": {"known_error": "On compounds with a large volume per atom in our tests, it missed measured formation enthalpies by 0.06 eV per atom and volumes by 1.7% on average. Its competing phases and elements may have used any of our builds. Put on one zero, their energies agreed within 0.13 meV per atom in nine of ten, but about one magnetic run in fifty ended in another state."}}, "run_times": {"relaxation_and_ground_state": ["The learned potential PET-MAD, first guess at the structure, which DFT may not use (10 atoms): 13 s on 4 vCPUs (Intel Xeon).", "Our DFT code, r²SCAN+rVV10 single point, 2 runs (10 atoms): 17 s (48 k-points, spin-polarised) and 26 s (144 k-points, light settings) on 4 vCPUs.", "Our DFT code, r²SCAN+rVV10 single point, 3 runs (10 atoms): from 10 s to 14 s (both of those: 144 k-points, spin-polarised, light settings) on 16 vCPUs (AMD EPYC), summing to 35 s.", "Our DFT code, r²SCAN+rVV10 relaxation, 2 runs (10 atoms): 19 s (150 k-points, 6 steps) and 52 s (392 k-points, 7 steps) on 16 vCPUs (AMD EPYC).", "Our DFT code, r²SCAN+rVV10 single point with band energies (10 atoms, 192 k-points, bands at 258 k-points): 31 s on 16 vCPUs (AMD EPYC).", "Our DFT code, r²SCAN+rVV10 single point with density of states (10 atoms, 75 k-points, 600-point k-mesh for the density of states): 17 s on 16 vCPUs (AMD EPYC).", "Our DFT code, r²SCAN+rVV10+SOC single point with density of states (10 atoms, 75 k-points, 600-point k-mesh for the density of states): 58 s on 16 vCPUs (AMD EPYC).", "Together these used 60 vCPU-minutes."]}}